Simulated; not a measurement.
{"formula": "TlAgTiBr6", "space_group": "P312", "property": "spin–orbit splittings at the band edges", "method": {"name": "r²SCAN with spin–orbit coupling", "program": "dft", "known_error": "In our tests on 11 semiconductors with no atom heavier than tellurium, r²SCAN's split-off energies were typically 5% under the measured ones (in Carrier and Wei, arXiv:cond-mat/0403409), while its gaps are usually too narrow, and its spin splittings have had only one test against measurement (Sakano et al., arXiv:1205.3005)."}, "notes": ["The bands, and so the gap, were made self-consistent with spin–orbit coupling, with no atom moved.", "Coordinates of k are in the reciprocal axes of the conventional cell.", "The remaining notes are on the crystal's structure and ground state.", "r²SCAN+rVV10 puts Cu's and Ag's filled d levels too high, so such a compound's gap is typically 1 to 2 eV too narrow, and can close."], "caution": "Some of these results are doubtful; see the notes after them.", "structure": {"cell": {"a": 7.078, "c": 6.567}, "sites": [["Tl", "1a", 0, 0, 0], ["Ag", "1d", "1/3", "2/3", 0.5], ["Ti", "1f", "2/3", "1/3", 0.5], ["Br", "6l", 0.3917, 0.0329, 0.725]], "relaxed_in": "r²SCAN+rVV10", "starting_structure": "a calculated one from the Alexandria database"}, "values": {"r²SCAN_gap_without_the_coupling_eV": 0.83, "r²SCAN_gap_with_the_coupling_eV": 0.77, "valence_top_at": "near k = (0.67, −0.33, 0.04)", "conduction_bottom_at": "L", "valence_spin_splitting_meV": 95, "conduction_spin_splitting_meV": 0, "conduction_spin_splitting_coefficient_α_eV_Å": 0.08}, "ground_state": {"method": "r²SCAN+rVV10", "program": "dft", "energy_above_hull_meV_per_atom": 66, "magnetic_order": "none"}, "notes_on_the_results": {"notes": ["r²SCAN's gap with the coupling, 0.77 eV, is well under HSE06's with spin–orbit coupling, 1.55, which can make the spin splittings many times too large.", "Without the coupling, neither edge is a threefold level that lies clear of the other bands, so no split-off energy is given.", "Spins at the valence edge: the band's two branches lie 95 meV apart, with their spins along [0 0 1]. The edge is a valley away from the k-points at which time reversal makes them meet, so it has no linear coefficient. Of such points the band comes nearest to the edge at M, 286 meV lower, near which its branches part by 2αk, with α of 0.44 eV Å roughly along [0 1 0] and next to nothing across it.", "Spins at the conduction edge: the band's two branches lie within 1 meV of each other. Near L they part by 2αk, with a linear coefficient α of 0.08 eV Å along [2 1 0], under 0.05 roughly along [0 1 2], and next to nothing at right angles to both. The spins mix Rashba's pattern with a radial one. Their component along any one axis makes up at most 76% of their squared length, with each direction of k weighted by its splitting squared. The points that are equivalent to it, or nearly, have other axes, and over them all the share is 45%. Rashba's pattern makes up 16% of the spins' squared length, with the same weights."]}, "run_times": {"this_property": ["r²SCAN single point, 2 runs (9 atoms): 11 s (4×4×4 k-mesh) and 16 s (150 k-points) on 4 vCPUs (Intel Xeon).", "r²SCAN single point with band energies, 3 runs (9 atoms, 96 k-points): from 11 s (bands at 19 k-points) to 35 s (bands at 66 k-points) on 4 vCPUs (Intel Xeon), summing to 74 s.", "r²SCAN+SOC single point with band energies (9 atoms, 4×4×4 k-mesh, with a search for the band edges over many further k-points): 31 s on 16 vCPUs (Intel Xeon).", "Together these used 15 vCPU-minutes."]}}